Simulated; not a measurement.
{"material": "amorphous SiO₂/largely crystalline HfO₂ with an oxide layer of 75% Ba and 25% Sc", "family": "dipole layers between amorphous silica and largely crystalline hafnia", "design": {"dopant": "Ba", "codopant": "Sc", "share": 25}, "added_cations_1e14_per_cm2": {"Ba": 5.44, "Sc": 1.81}, "method": "Learned potentials made this structure. NEP89 quenched the two films, and PET-MAD relaxed them, and then, with every mass set to 25 u, melted the middle of the stack at 5000 K, held it at 3200 K for 4.5 ps, cooled it to 1400 K in 9 ps and then to 100 K, and relaxed it. r²SCAN at 500 eV (PAW, Γ point, dipole correction) then relaxed it for up to 12 steps, towards 0.12 eV/Å. Atoms tagged 0 stayed where the potentials put them, and those tagged 2 moved as one body. The undoped stacks' and crystalline oxides' values were calculated beforehand in the DFT code, with the same PAW files. A threshold shift is the vacuum step of a blank, which is the same stack with a layer of HfO₂, less this stack's.", "check_against_measurements": "This method missed its check: for six elements, differences between mean shifts were 0.32 V off, where 0.25 was allowed and predicting no change gives 0.44. That supports a large change's direction, and not its size. The other quantities are unchecked. No measured shift was compared for Ba. Measured with Sc alone, in other stacks: −0.05 V for a whole film of its oxide, with fixed charge taken out (Adachi et al., ECS Transactions 11(4), 157, 2007).", "limits": "There is no silicon channel, gate metal or fixed charge, and the layer was put at the interface by hand. The potentials have no explicit long-range electrostatics. PET-MAD's energies favour large dipoles more than r²SCAN's do, so it probably exaggerates differences between layers. The slab's free faces can set its gap. The melt's height is fixed by an assumed volume for each oxide, which the added thickness mostly repeats.", "note": "This is one small glass. Its step scatters from glass to glass by 0.6 to 1.2 V, depending on the layer, so only the mean of many is a prediction. A state's shares are as the DFT code divides it among the atoms, and another division would give other shares.", "zero_of_the_shifts": "The blank only adds HfO₂ to HfO₂, which should shift nothing, yet its vacuum step lies 0.26 ± 0.05 V from that of the stack with no layer, for an unknown cause. So the zero of these shifts is unsure by about that much, and those from the blank were mostly more negative than the measured ones.", "threshold_shift_of_all_cells_V": {"mean": -1.13, "standard_error": 0.088, "cells": 126, "mean_from_the_stack_with_no_layer": -0.873}, "r2SCAN": {"vacuum_step_hafnia_less_silica_eV": 1.675, "slab_gap_eV": 2.579, "highest_filled_state_shares": {"Si": 0.0, "O": 0.93, "Hf": 0.04, "Ba": 0.02, "Sc": 0.01}, "lowest_empty_state_shares": {"Si": 0.25, "O": 0.73, "Hf": 0.0, "Ba": 0.02, "Sc": 0.0}, "threshold_shift_V": -3.592, "largest_force_left_eV_per_angstrom": 0.099, "dopants": {"Ba": {"effective_coordination_number": 4.83, "oxygen_bond_angstrom": 2.663, "share_of_its_oxygens_on_Si": 0.69, "share_of_its_oxygens_on_Hf": 0.23}, "Sc": {"effective_coordination_number": 4.6, "oxygen_bond_angstrom": 2.085, "share_of_its_oxygens_on_Si": 0.11, "share_of_its_oxygens_on_Hf": 0.67}}, "Si_O_Si_bridges": 44, "oxygens_on_one_Si": 8, "O_O_bonds": 0}, "structure_from_the_learned_potentials": {"cell_angstrom": [10.5, 10.5, 29.0], "elements": "Si Si O O Si O Si O O O O O Si O O O Si O O O O Si O O Si O O O O O Si O O O O O O Si O O Si O O O Si O O O O O O Si O Si O O O Si O Si Si O Si Si Si Si Si O Si O Si O O O O Hf O Hf O O Hf O O Hf Hf Hf O Hf Hf O Hf O O O O O O O O Hf Hf O O O Hf Hf O Hf O O O O O Hf O O Hf Hf O O O Hf O O O O O Hf O O O Hf Hf O O O O Hf Hf Hf O O O O Ba Ba Ba O Ba O Sc O O O O O O Ba Sc Ba O", "tags": "11101100101010010100111100111001100011101110011100100000011110100000011022212222111112112111122221212221221222112112221111211121112221221121212111111111111111111", "positions_angstrom": [[10.262, 7.907, 11.218], [9.398, 3.483, 11.378], [9.432, 7.678, 9.79], [8.092, 8.083, 7.54], [0.1, 2.469, 8.838], [2.453, 9.951, 14.771], [3.524, 4.917, 7.566], [3.116, 3.634, 6.621], [2.018, 0.18, 10.112], [4.098, 6.416, 5.074], [4.084, 2.742, 11.065], [0.769, 2.7, 5.645], [0.59, 0.415, 10.825], [2.774, 8.664, 6.044], [2.64, 6.227, 7.207], [7.466, 1.424, 9.567], [5.498, 5.743, 5.706], [10.484, 3.511, 10.106], [1.29, 6.825, 5.118], [4.812, 10.078, 5.638], [3.448, 8.371, 9.964], [4.739, 3.4, 9.692], [1.279, 7.234, 11.038], [4.568, 0.148, 10.497], [6.309, 0.128, 5.832], [5.06, 5.32, 7.212], [4.943, 9.01, 14.043], [3.684, 6.459, 11.876], [3.564, 4.404, 9.12], [6.863, 2.955, 7.275], [2.055, 2.389, 6.601], [5.046, 2.128, 8.742], [2.776, 8.941, 12.4], [10.346, 6.828, 7.459], [1.585, 2.335, 8.159], [8.13, 5.674, 8.553], [0.813, 1.406, 12.069], [7.531, 1.052, 11.191], [6.198, 1.64, 11.94], [6.619, 6.899, 5.65], [0.478, 2.289, 13.468], [10.248, 1.051, 9.548], [6.689, 6.621, 10.587], [3.594, 10.123, 8.073], [2.75, 7.057, 5.813], [8.35, 4.659, 11.061], [6.145, 4.166, 9.823], [9.53, 7.405, 12.51], [6.418, 1.572, 5.073], [9.166, 7.465, 5.218], [8.69, 2.067, 11.66], [3.431, 10.082, 6.466], [10.021, 4.987, 5.708], [7.791, 7.989, 5.933], [2.642, 0.963, 6.103], [6.151, 4.342, 5.099], [6.517, 0.387, 7.417], [2.847, 7.691, 11.379], [10.485, 9.527, 11.312], [3.339, 9.959, 9.657], [4.648, 1.288, 11.691], [9.66, 3.036, 7.628], [7.304, 5.312, 9.976], [9.029, 7.041, 8.379], [10.364, 6.546, 5.848], [6.956, 3.012, 5.642], [6.589, 1.735, 8.302], [8.534, 3.008, 5.246], [9.867, 3.431, 6.053], [10.245, 3.681, 12.738], [3.544, 9.699, 13.645], [7.341, 9.453, 5.38], [5.962, 7.422, 23.921], [8.354, 9.171, 21.914], [3.154, 0.421, 23.869], [5.497, 3.965, 18.742], [5.633, 2.172, 22.11], [9.771, 0.418, 22.399], [5.961, 0.422, 23.921], [3.104, 9.173, 21.912], [0.218, 7.533, 18.351], [1.449, 2.164, 18.153], [9.961, 7.342, 16.548], [2.883, 2.171, 19.79], [0.263, 3.933, 18.664], [7.105, 9.171, 23.499], [9.497, 7.371, 20.088], [8.087, 2.201, 19.772], [4.52, 7.422, 22.394], [6.732, 5.57, 18.2], [2.872, 9.185, 19.743], [1.739, 3.908, 20.058], [6.721, 9.197, 18.128], [5.633, 5.671, 22.109], [3.104, 2.173, 21.912], [0.712, 0.418, 23.925], [3.104, 5.675, 21.912], [6.726, 2.36, 18.167], [8.402, 3.923, 23.873], [8.108, 5.657, 19.774], [1.857, 5.669, 23.499], [5.961, 3.923, 23.923], [0.382, 9.17, 22.111], [7.77, 8.343, 15.121], [7.107, 5.671, 23.5], [1.857, 2.17, 23.499], [9.446, 2.182, 18.208], [7.106, 2.171, 23.5], [0.712, 3.92, 23.927], [3.152, 3.922, 23.868], [9.272, 5.339, 18.159], [4.219, 7.437, 20.249], [8.354, 2.173, 21.915], [5.46, 7.396, 18.479], [3.901, 0.755, 12.991], [3.154, 7.422, 23.87], [9.769, 7.419, 22.4], [4.521, 3.923, 22.395], [4.255, 0.481, 20.182], [9.532, 3.89, 20.277], [6.967, 3.932, 20.16], [2.778, 5.743, 19.78], [0.382, 5.67, 22.113], [1.32, 5.651, 18.255], [4.227, 9.184, 18.262], [4.202, 5.617, 18.363], [0.381, 2.17, 22.114], [5.543, 0.449, 18.39], [4.25, 3.871, 20.311], [1.721, 0.448, 20.086], [0.713, 7.42, 23.924], [1.858, 9.168, 23.498], [9.77, 3.919, 22.4], [1.739, 7.491, 19.908], [8.403, 7.422, 23.874], [8.403, 0.42, 23.872], [5.813, 7.284, 16.518], [8.047, 9.18, 19.738], [4.521, 0.423, 22.396], [0.251, 0.455, 18.716], [5.632, 9.172, 22.109], [7.0, 0.469, 19.907], [8.354, 5.674, 21.914], [6.97, 7.411, 19.914], [2.188, 4.521, 11.94], [6.422, 8.823, 9.612], [3.024, 1.601, 15.894], [4.196, 2.298, 18.23], [6.949, 6.804, 13.223], [9.439, 9.373, 18.33], [6.074, 9.092, 15.772], [7.792, 5.158, 15.164], [7.646, 10.005, 11.368], [1.854, 2.915, 13.985], [1.409, 9.303, 18.149], [10.037, 1.53, 14.499], [9.506, 0.516, 20.3], [8.01, 2.708, 15.766], [7.988, 6.557, 16.419], [10.224, 9.064, 14.608], [5.584, 0.505, 16.376]]}, "structure_after_r2SCAN": {"cell_angstrom": [10.5, 10.5, 29.0], "elements": "Si Si O O Si O Si O O O O O Si O O O Si O O O O Si O O Si O O O O O Si O O O O O O Si O O Si O O O Si O O O O O O Si O Si O O O Si O Si Si O Si Si Si Si Si O Si O Si O O O O Hf O Hf O O Hf O O Hf Hf Hf O Hf Hf O Hf O O O O O O O O Hf Hf O O O Hf Hf O Hf O O O O O Hf O O Hf Hf O O O Hf O O O O O Hf O O O Hf Hf O O O O Hf Hf Hf O O O O Ba Ba Ba O Ba O Sc O O O O O O Ba Sc Ba O", "tags": "11101100101010010100111100111001100011101110011100100000011110100000011022212222111112112111122221212221221222112112221111211121112221221121212111111111111111111", "positions_angstrom": [[10.27, 7.963, 11.21], [9.41, 3.568, 11.358], [9.459, 7.71, 9.761], [8.092, 8.083, 7.54], [0.109, 2.506, 8.847], [2.481, 10.123, 14.774], [3.524, 4.917, 7.566], [3.116, 3.634, 6.621], [2.032, 0.272, 10.095], [4.098, 6.416, 5.074], [4.081, 2.826, 11.042], [0.769, 2.7, 5.645], [0.604, 0.48, 10.822], [2.774, 8.664, 6.044], [2.64, 6.227, 7.207], [7.456, 1.41, 9.567], [5.498, 5.743, 5.706], [10.493, 3.577, 10.078], [1.29, 6.825, 5.118], [4.812, 10.078, 5.638], [3.46, 8.444, 9.991], [4.75, 3.444, 9.681], [1.301, 7.319, 11.048], [4.584, 0.231, 10.484], [6.309, 0.128, 5.832], [5.06, 5.32, 7.212], [5.008, 9.308, 13.942], [3.714, 6.587, 11.921], [3.56, 4.434, 9.112], [6.863, 2.955, 7.275], [2.055, 2.389, 6.601], [5.052, 2.167, 8.729], [2.77, 9.067, 12.41], [10.346, 6.828, 7.459], [1.585, 2.335, 8.159], [8.13, 5.674, 8.553], [0.796, 1.473, 12.064], [7.533, 1.126, 11.219], [6.189, 1.736, 11.912], [6.619, 6.899, 5.65], [0.512, 2.413, 13.447], [10.24, 1.098, 9.549], [6.67, 6.689, 10.548], [3.594, 10.123, 8.073], [2.75, 7.057, 5.813], [8.358, 4.728, 11.04], [6.146, 4.215, 9.809], [9.505, 7.471, 12.473], [6.418, 1.572, 5.073], [9.166, 7.465, 5.218], [8.692, 2.158, 11.629], [3.431, 10.082, 6.466], [10.021, 4.987, 5.708], [7.791, 7.989, 5.933], [2.642, 0.963, 6.103], [6.151, 4.342, 5.099], [6.517, 0.387, 7.417], [2.857, 7.801, 11.418], [10.499, 9.583, 11.26], [3.349, 10.023, 9.671], [4.638, 1.385, 11.673], [9.66, 3.036, 7.628], [7.295, 5.369, 9.986], [9.029, 7.041, 8.379], [10.364, 6.546, 5.848], [6.956, 3.012, 5.642], [6.589, 1.735, 8.302], [8.534, 3.008, 5.246], [9.867, 3.431, 6.053], [10.265, 3.782, 12.701], [3.546, 9.88, 13.635], [7.341, 9.453, 5.38], [5.999, 8.063, 23.747], [8.392, 9.812, 21.74], [3.192, 1.063, 23.694], [5.531, 4.585, 18.576], [5.67, 2.813, 21.936], [9.809, 1.059, 22.225], [5.999, 1.064, 23.747], [3.142, 9.814, 21.737], [0.303, 8.229, 18.213], [1.501, 2.791, 17.973], [10.004, 7.847, 16.462], [2.926, 2.81, 19.623], [0.302, 4.551, 18.487], [7.143, 9.812, 23.324], [9.542, 7.981, 19.88], [8.134, 2.826, 19.621], [4.557, 8.063, 22.22], [6.75, 6.205, 18.066], [2.938, 9.838, 19.574], [1.776, 4.535, 19.881], [6.783, 9.799, 17.935], [5.67, 6.312, 21.935], [3.141, 2.814, 21.738], [0.75, 1.06, 23.75], [3.141, 6.316, 21.738], [6.776, 2.974, 18.017], [8.44, 4.564, 23.699], [8.154, 6.257, 19.611], [1.895, 6.31, 23.325], [5.999, 4.564, 23.749], [0.42, 9.812, 21.937], [7.846, 8.803, 14.989], [7.144, 6.312, 23.325], [1.895, 2.811, 23.325], [9.49, 2.784, 18.044], [7.144, 2.812, 23.325], [0.749, 4.561, 23.753], [3.19, 4.563, 23.693], [9.223, 5.805, 17.94], [4.26, 8.082, 20.061], [8.391, 2.814, 21.741], [5.504, 8.007, 18.333], [3.816, 0.923, 12.935], [3.191, 8.063, 23.696], [9.807, 8.061, 22.225], [4.558, 4.564, 22.221], [4.308, 1.111, 19.999], [9.572, 4.521, 20.104], [6.992, 4.551, 19.993], [2.804, 6.376, 19.615], [0.419, 6.311, 21.938], [1.311, 6.301, 18.129], [4.282, 9.837, 18.066], [4.221, 6.238, 18.193], [0.419, 2.811, 21.94], [5.611, 1.068, 18.242], [4.281, 4.505, 20.125], [1.765, 1.09, 19.92], [0.751, 8.061, 23.75], [1.896, 9.81, 23.324], [9.807, 4.56, 22.226], [1.79, 8.155, 19.744], [8.44, 8.063, 23.7], [8.441, 1.062, 23.698], [5.856, 7.837, 16.37], [8.105, 9.791, 19.566], [4.559, 1.064, 22.222], [0.298, 1.099, 18.555], [5.67, 9.814, 21.934], [7.051, 1.077, 19.727], [8.391, 6.315, 21.74], [7.019, 8.036, 19.75], [2.219, 4.65, 11.952], [6.479, 8.913, 9.676], [3.066, 1.828, 15.881], [4.254, 2.897, 18.056], [6.836, 7.205, 13.269], [9.503, 10.011, 18.153], [6.208, 9.628, 15.677], [7.754, 5.616, 15.096], [7.661, 10.088, 11.446], [1.896, 3.056, 13.9], [1.492, 9.975, 17.952], [10.074, 1.717, 14.508], [9.543, 1.146, 20.124], [8.056, 3.157, 15.741], [8.042, 7.013, 16.355], [10.281, 9.375, 14.502], [5.688, 1.095, 16.191]]}, "run_times": ["melt and quench of 2 cells with the learned potential PET-MAD, 64 runs (161 atoms): 2,143 to 4,355 s each on 4 vCPUs (AMD EPYC, Intel Xeon).", "r²SCAN relaxation, 127 runs (161 atoms): 105 to 1,159 s each on 16 vCPUs (AMD EPYC, Intel Xeon).", "HSE06 single point, 4 runs (161 atoms): 403 to 1,160 s each on 16 vCPUs (AMD EPYC, Intel Xeon)."]}